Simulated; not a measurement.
{"formula": "ZrVO4", "space_group": "P2_1/c", "property": "Bader charges", "method": {"name": "r²SCAN+U (U = 1 eV on V), with Bader's analysis of the density", "program": "our DFT code", "known_error": "In our tests on over 100 crystals, our DFT code's and VASP's mean charges of an element differed by 0.01 e in the median, and by about 0.3 e at most, in perchlorates, where our DFT code's match a calculation with all the electrons."}, "notes": ["Sites are numbered by element in the order of the structure's list, and are given only where an element's atoms differ by 0.05 e or more.", "A Bader charge is not an oxidation state: in a salt it's usually smaller, and in an alloy it also counts how the atoms share the space.", "Our own script averages the atoms' charges, and gives any maximum of the density on a bond between two like atoms of a non-metal or metalloid to those atoms.", "The remaining notes are on the crystal's structure and ground state.", "r²SCAN+U can choose the wrong magnetic order, or give one to a crystal that really has none.", "A U can give moments to a compound with one d electron that really has none, as it does the metal SrVO₃, and VO₂, whose ions really pair."], "structure": {"cell": {"a": 5.568, "b": 4.684, "c": 5.591, "beta": 111.69}, "sites": [["Zr", "2a", 0, 0, 0], ["V", "2d", 0.5, 0, 0.5], ["O", "4e", 0.1617, 0.1743, 0.3641], ["O", "4e", 0.3677, 0.7141, 0.66]], "relaxed_in": "r²SCAN+U (U = 1 eV on V)", "starting_structure": "a calculated one from the Alexandria database"}, "values": {"mean_charges_e": {"Zr": 2.71, "V": 2.25, "O": -1.24}, "charges_of_unlike_sites_e": {"O1": -1.28, "O2": -1.2}, "mean_basin_volumes_Å3": {"Zr": 10.0, "V": 7.0, "O": 12.7}}, "ground_state": {"method": "r²SCAN+U", "program": "our DFT code", "energy_above_hull_meV_per_atom": 92, "magnetic_order": "antiferromagnetic"}, "notes_on_the_results": {"notes": ["The remaining notes are on the crystal's structure and ground state.", "Another structure of this formula, one from Alexandria in space group P2/c, lies 86 meV per atom below the crystal."]}, "run_times": {"this_property": ["Our DFT code, r²SCAN+U single point with Bader charges (24 atoms, 128 k-points, spin-polarised): 34 s on 16 vCPUs (AMD EPYC)."]}}